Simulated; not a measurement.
{"formula": "SrAg3Cd2", "space_group": "P6/mmm", "property": "plasma frequency and Fermi velocity", "method": {"name": "r²SCAN", "program": "The DFT code and BoltzTraP2 26.3.1", "known_error": "In our tests on 28 metals, its plasma frequencies missed the measured ones by 13% in the median and were mostly too high, most of all in the magnets Fe and FeSn, at 1.7 and 2.6 times the measured."}, "notes": ["BoltzTraP2 interpolated the bands from 128 irreducible k-points. The sums over the Fermi surface are at 300 K, without spin–orbit coupling. The plasma frequency is Drude's, unscreened. All electrons are taken to have one mean free path λ, which isn't calculated. Correlations that make electrons heavier are left out."], "values": {"plasma_frequency_eV": 6.17, "rms_fermi_velocity_1e5_m_per_s": 10.1, "resistivity_times_mean_free_path_1e-16_ohm_m2": 13.7, "lowest_plasma_frequency_eV": 5.34, "highest_plasma_frequency_eV": 7.58, "resistivity_times_mean_free_path_along_best_axis_1e-16_ohm_m2": 9.42, "resistivity_times_mean_free_path_along_worst_axis_1e-16_ohm_m2": 17.6}, "structure": {"cell": {"a": 5.852, "c": 4.621}, "sites": [["Sr", "1a", 0, 0, 0], ["Ag", "3g", 0.5, 0, 0.5], ["Cd", "2c", "1/3", "2/3", 0]], "relaxed_in": "r²SCAN", "starting_structure": "a calculated one from the Alexandria database"}, "ground_state": {"method": "r²SCAN", "program": "dft", "energy_above_hull_meV_per_atom": 2, "magnetic_order": "none"}, "notes_on_the_results": {"notes": ["The plasma frequency is 5.34 eV in the ab plane and 7.58 along c, with a root mean square of 6.17. On their own k-mesh, these sums have 0.33 states per eV and atom at the Fermi level.", "The resistivity times λ is 17.6 × 10⁻¹⁶ Ω m² in the ab plane and 9.42 along c, with a harmonic mean of 13.7."]}, "run_times": {"this_property": ["r²SCAN single point with band energies, 2 runs (6 atoms, 441 k-points): 13 s (bands at 60 k-points) and 13 s (bands at 128 k-points) on 4 vCPUs (Intel Xeon).", "r²SCAN single point with band energies (6 atoms, 441 k-points, bands at 320 k-points): 18 s on 16 vCPUs (Intel Xeon).", "BoltzTraP2, band interpolation and Boltzmann transport, 2 runs (6 atoms, 4 bands): 9 s (128 irreducible k-points) and 13 s (60 irreducible k-points) on 4 vCPUs (AMD EPYC).", "Together these used 8.0 vCPU-minutes."]}}